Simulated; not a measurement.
{"material": "amorphous SiO₂/largely crystalline HfO₂ with an oxide layer of 50% Gd and 50% Sc, at 3.6×10¹⁴ cations/cm²", "family": "thinner and thicker dipole layers between amorphous silica and largely crystalline hafnia", "design": {"dopant": "Gd", "codopant": "Sc", "share": 50, "cations": 4}, "added_cations_1e14_per_cm2": {"Gd": 1.81, "Sc": 1.81}, "method": "Learned potentials made this structure. NEP89 quenched the two films, and PET-MAD relaxed them, and then, with every mass set to 25 u, melted the middle of the stack at 5000 K, held it at 3200 K for 4.5 ps, cooled it to 1400 K in 9 ps and then to 100 K, and relaxed it. r²SCAN in VASP at 420 eV (PAW, Γ point, dipole correction) then relaxed it for up to 12 steps, towards 0.12 eV/Å. Atoms tagged 0 stayed where the potentials put them, and those tagged 2 moved as one body. A threshold shift is the vacuum step of a blank, which is the same stack with a layer of HfO₂, less this stack's. The learned potential is poor for open 4f shells, so it melted Y in place of Gd, and only the DFT relaxation tells the two apart. There Gd is trivalent, with its 4f electrons held in the core, so their levels are left out of the gap. Our DFT code has no PAW file of Eu, Gd or Yb with 4f in the core, so VASP calculated these cells. The undoped ones are our DFT code's. The blank's layer has as many cations as this one. What HSE06 adds to the blank is taken from a blank with eight. No cell was tested for whether bonds still join the silica to the hafnia.", "check_against_measurements": "At this dose the method failed its check. With La, Al and Y, mean shifts from the blank were 0.165 V off, where predicting no shift gives 0.166, though the three came out in the measured order. From the stack with no layer, which wasn't the check's zero, they were 0.05 V off. The measured values were interpolated or scaled from other doses, and the other elements and quantities are unchecked at this one. Measured with Gd alone, in other stacks: about −0.35 V from a cap of unknown dose, though +0.11 V without the gate's silicon overlayer (Caraveo-Frescas et al., Applied Physics Letters, 2012). Measured with Sc alone, in other stacks: −0.05 V for a whole film of its oxide, with fixed charge taken out (Adachi et al., ECS Transactions 11(4), 157, 2007).", "limits": "There is no silicon channel, gate metal or fixed charge, and the layer was put at the interface by hand. The potentials have no explicit long-range electrostatics. PET-MAD's energies favour large dipoles more than r²SCAN's do, so it probably exaggerates differences between layers. The slab's free faces can set its gap. The melt's height is fixed by an assumed volume for each oxide, which the added thickness mostly repeats.", "note": "This is one small glass. Its step scatters from glass to glass by 0.6 to 1.2 V, depending on the layer, so only the mean of many is a prediction. A state's shares are of its weight inside VASP's PAW spheres, and another division would give other shares.", "zero_of_the_shifts": "The blank only adds HfO₂ to HfO₂, which should shift nothing, yet its vacuum step lies 0.21 ± 0.05 V from that of the stack with no layer, for an unknown cause. So the zero of these shifts is unsure by about that much, and those from the blank were mostly more negative than the measured ones. This layer's mean shift is negative from the blank and positive from the stack with no layer, so the calculation doesn't show which way it moves a threshold.", "threshold_shift_of_all_cells_V": {"mean": -0.132, "standard_error": 0.083, "cells": 128, "mean_from_the_stack_with_no_layer": 0.081}, "r2SCAN": {"vacuum_step_hafnia_less_silica_eV": -1.063, "slab_gap_eV": 3.882, "highest_filled_state_shares": {"O": 0.94, "Si": 0.0, "Hf": 0.06, "Gd": 0.0, "Sc": 0.0}, "lowest_empty_state_shares": {"O": 0.07, "Si": 0.01, "Hf": 0.06, "Gd": 0.08, "Sc": 0.78}, "threshold_shift_V": -0.549, "largest_force_left_eV_per_angstrom": 0.105, "dopants": {"Gd": {"effective_coordination_number": 6.27, "oxygen_bond_angstrom": 2.353, "share_of_its_oxygens_on_Si": 0.17, "share_of_its_oxygens_on_Hf": 0.83}, "Sc": {"effective_coordination_number": 3.68, "oxygen_bond_angstrom": 2.005, "share_of_its_oxygens_on_Si": 0.62, "share_of_its_oxygens_on_Hf": 0.5}}, "Si_O_Si_bridges": 43, "oxygens_on_one_Si": 10, "O_O_bonds": 0}, "structure_from_the_learned_potentials": {"cell_angstrom": [10.5, 10.5, 28.0], "elements": "O O O O O O Si O O O O Si O Si O O O O O O Si Si O O O Si O O Si Si O O Si O O O Si Si O O O Si O Si O Si O O O O O Si Si Si O O Si Si O Si O Si O Si O O O Si O O O Si O Hf Hf O O Hf O Hf Hf O O Hf O O Hf O O O O O Hf Hf Hf O O O O O O Hf O Hf O O O Hf O Hf O Hf Hf Hf O O Hf O O O O O O Hf O O O O O O O O Hf O O O Hf Hf O O Hf Hf O O O Gd Gd O O O Sc O Sc O", "tags": "0111001010010010101010111001010000101100101101000110011100100100110111011222112211222222211111112221222212221112211111212111122211211221212221111111111111", "positions_angstrom": [[5.513, 0.102, 5.652], [9.518, 0.73, 9.942], [1.037, 6.221, 13.244], [6.592, 7.214, 10.246], [1.048, 9.253, 6.416], [4.401, 6.578, 8.54], [4.381, 3.415, 9.792], [0.268, 1.223, 5.611], [8.288, 3.022, 13.78], [9.171, 1.807, 7.597], [7.974, 6.078, 5.483], [7.614, 1.664, 13.264], [6.774, 4.021, 6.461], [9.333, 6.546, 8.225], [5.096, 10.468, 12.277], [2.059, 8.61, 8.729], [8.596, 0.475, 12.625], [5.366, 3.629, 8.543], [9.227, 6.684, 9.827], [2.837, 3.448, 9.103], [5.228, 7.618, 9.468], [8.251, 4.642, 6.262], [4.824, 4.488, 10.954], [8.162, 6.9, 14.847], [6.687, 2.06, 11.995], [6.03, 10.327, 8.666], [4.247, 4.987, 6.498], [6.458, 0.263, 10.128], [10.263, 1.562, 8.75], [2.537, 8.612, 10.27], [8.074, 7.434, 7.67], [4.642, 2.486, 6.244], [9.298, 1.867, 5.977], [9.106, 3.44, 5.54], [0.414, 10.314, 11.883], [2.879, 0.58, 6.151], [5.619, 1.073, 11.279], [1.143, 7.831, 12.788], [4.71, 0.629, 8.126], [7.489, 8.835, 5.556], [2.59, 0.789, 13.143], [4.408, 0.924, 6.536], [1.413, 7.828, 11.172], [1.842, 0.592, 11.747], [7.22, 0.104, 7.613], [4.832, 4.573, 12.608], [5.75, 8.758, 8.429], [9.016, 5.047, 7.651], [2.831, 7.26, 6.595], [1.65, 2.026, 11.092], [2.68, 10.138, 10.754], [1.318, 0.357, 6.532], [1.547, 7.996, 7.322], [1.569, 3.32, 10.149], [6.096, 5.169, 13.437], [1.562, 4.557, 11.221], [7.268, 7.373, 6.236], [4.265, 6.544, 6.918], [8.628, 8.952, 11.111], [5.257, 3.793, 6.93], [1.049, 0.831, 8.068], [8.119, 7.377, 10.787], [5.643, 7.14, 6.276], [7.098, 10.354, 6.001], [4.518, 1.974, 10.513], [4.057, 8.054, 10.512], [0.276, 7.023, 7.604], [9.399, 10.404, 11.319], [10.235, 8.282, 13.532], [0.229, 3.043, 9.291], [8.124, 0.929, 5.339], [1.97, 4.972, 12.752], [2.293, 9.54, 18.934], [0.407, 1.784, 22.23], [0.408, 7.039, 22.228], [5.66, 2.937, 22.652], [1.436, 5.391, 16.53], [7.821, 4.835, 14.512], [9.161, 8.188, 22.653], [9.158, 9.624, 21.125], [7.299, 9.286, 18.328], [4.034, 9.225, 16.946], [2.152, 8.186, 22.654], [7.407, 7.04, 22.233], [7.407, 0.534, 20.644], [3.906, 0.534, 20.642], [2.157, 4.373, 21.132], [5.658, 8.188, 22.661], [9.158, 5.746, 22.602], [5.614, 4.352, 18.86], [0.223, 3.283, 17.649], [4.29, 6.405, 17.388], [3.75, 8.084, 18.561], [0.547, 5.485, 18.446], [5.916, 10.432, 15.877], [2.737, 1.615, 18.106], [7.411, 3.261, 20.837], [3.907, 5.786, 20.646], [0.41, 5.777, 20.649], [7.004, 7.154, 18.041], [0.409, 3.251, 20.839], [3.907, 7.037, 22.233], [5.654, 0.496, 22.599], [2.156, 9.622, 21.123], [5.493, 8.995, 19.134], [0.407, 8.501, 20.83], [2.16, 5.744, 22.603], [5.659, 4.377, 21.127], [3.61, 3.565, 16.112], [2.376, 0.101, 16.8], [7.019, 4.946, 16.346], [5.657, 9.625, 21.129], [9.161, 4.375, 21.131], [7.34, 5.303, 18.388], [9.773, 4.774, 15.14], [9.152, 4.738, 19.012], [3.24, 2.308, 14.494], [3.496, 5.5, 12.877], [2.155, 2.933, 22.66], [1.742, 3.76, 13.831], [3.908, 3.26, 20.842], [1.561, 1.726, 15.598], [1.82, 7.105, 18.736], [3.851, 4.514, 17.811], [1.155, 8.844, 16.41], [9.156, 0.494, 22.597], [3.908, 8.508, 20.844], [0.407, 0.527, 20.645], [7.282, 8.964, 16.334], [6.893, 0.948, 14.513], [7.406, 5.787, 20.649], [9.172, 9.372, 19.028], [0.784, 3.663, 15.765], [9.158, 2.936, 22.657], [5.656, 5.746, 22.601], [6.558, 0.496, 17.615], [7.408, 1.79, 22.226], [0.471, 8.712, 18.289], [7.406, 8.508, 20.842], [2.156, 0.492, 22.595], [3.906, 1.786, 22.228], [0.995, 1.879, 18.846], [9.97, 7.006, 17.59], [8.125, 6.789, 12.273], [2.215, 4.299, 19.004], [0.056, 6.961, 15.477], [6.063, 7.154, 15.961], [2.397, 8.467, 13.524], [0.466, 0.369, 17.779], [4.487, 3.12, 13.22], [8.222, 8.306, 13.484], [3.992, 0.582, 15.285], [3.97, 9.631, 13.592], [5.548, 8.748, 14.511]]}, "structure_after_r2SCAN": {"cell_angstrom": [10.5, 10.5, 28.0], "elements": "O O O O O O Si O O O O Si O Si O O O O O O Si Si O O O Si O O Si Si O O Si O O O Si Si O O O Si O Si O Si O O O O O Si Si Si O O Si Si O Si O Si O Si O O O Si O O O Si O Hf Hf O O Hf O Hf Hf O O Hf O O Hf O O O O O Hf Hf Hf O O O O O O Hf O Hf O O O Hf O Hf O Hf Hf Hf O O Hf O O O O O O Hf O O O O O O O O Hf O O O Hf Hf O O Hf Hf O O O Gd Gd O O O Sc O Sc O", "tags": "0111001010010010101010111001010000101100101101000110011100100100110111011222112211222222211111112221222212221112211111212111122211211221212221111111111111", "positions_angstrom": [[5.513, 0.102, 5.652], [9.534, 0.711, 9.935], [1.018, 6.123, 13.237], [6.584, 7.197, 10.223], [1.048, 9.253, 6.416], [4.401, 6.578, 8.54], [4.378, 3.402, 9.788], [0.268, 1.223, 5.611], [8.287, 2.888, 13.819], [9.171, 1.807, 7.597], [7.974, 6.078, 5.483], [7.57, 1.566, 13.276], [6.774, 4.021, 6.461], [9.333, 6.546, 8.225], [5.086, 10.432, 12.244], [2.059, 8.61, 8.729], [8.523, 0.396, 12.589], [5.366, 3.629, 8.543], [9.214, 6.64, 9.825], [2.837, 3.448, 9.103], [5.22, 7.617, 9.471], [8.251, 4.642, 6.262], [4.819, 4.448, 10.975], [8.142, 6.734, 14.85], [6.65, 2.041, 12.025], [6.03, 10.327, 8.666], [4.247, 4.987, 6.498], [6.465, 0.273, 10.121], [10.263, 1.562, 8.75], [2.51, 8.56, 10.278], [8.074, 7.434, 7.67], [4.642, 2.486, 6.244], [9.298, 1.867, 5.977], [9.106, 3.44, 5.54], [0.371, 10.293, 11.919], [2.879, 0.58, 6.151], [5.602, 1.06, 11.272], [1.089, 7.742, 12.778], [4.71, 0.629, 8.126], [7.489, 8.835, 5.556], [2.579, 0.719, 13.14], [4.408, 0.924, 6.536], [1.379, 7.767, 11.162], [1.806, 0.547, 11.756], [7.22, 0.104, 7.613], [4.814, 4.484, 12.629], [5.75, 8.758, 8.429], [9.016, 5.047, 7.651], [2.831, 7.26, 6.595], [1.645, 1.959, 11.056], [2.643, 10.074, 10.787], [1.318, 0.357, 6.532], [1.547, 7.996, 7.322], [1.574, 3.28, 10.151], [6.083, 5.065, 13.461], [1.576, 4.481, 11.255], [7.268, 7.373, 6.236], [4.265, 6.544, 6.918], [8.635, 8.921, 11.026], [5.257, 3.793, 6.93], [1.049, 0.831, 8.068], [8.107, 7.359, 10.771], [5.643, 7.14, 6.276], [7.098, 10.354, 6.001], [4.505, 1.954, 10.496], [4.04, 8.022, 10.521], [0.276, 7.023, 7.604], [9.374, 10.362, 11.301], [10.178, 8.178, 13.508], [0.224, 3.04, 9.297], [8.124, 0.929, 5.339], [1.966, 4.867, 12.793], [2.2, 9.279, 18.907], [0.316, 1.478, 22.17], [0.317, 6.733, 22.168], [5.569, 2.631, 22.592], [1.399, 5.109, 16.522], [7.799, 4.691, 14.536], [9.071, 7.883, 22.593], [9.068, 9.318, 21.064], [7.216, 9.073, 18.298], [3.945, 9.006, 16.892], [2.062, 7.88, 22.594], [7.316, 6.734, 22.173], [7.316, 0.229, 20.584], [3.816, 0.229, 20.581], [2.067, 4.067, 21.071], [5.567, 7.882, 22.601], [9.067, 5.44, 22.542], [5.543, 4.141, 18.831], [0.13, 3.023, 17.597], [4.222, 6.197, 17.392], [3.66, 7.866, 18.517], [0.47, 5.234, 18.414], [5.878, 10.269, 15.846], [2.628, 1.342, 18.085], [7.32, 2.955, 20.777], [3.817, 5.48, 20.586], [0.32, 5.472, 20.589], [6.96, 6.938, 18.003], [0.318, 2.946, 20.779], [3.816, 6.731, 22.173], [5.564, 0.191, 22.538], [2.066, 9.316, 21.063], [5.406, 8.752, 19.067], [0.317, 8.196, 20.77], [2.07, 5.438, 22.543], [5.568, 4.071, 21.067], [3.676, 3.348, 16.147], [2.3, -0.12, 16.743], [6.975, 4.746, 16.329], [5.566, 9.319, 21.069], [9.071, 4.069, 21.07], [7.273, 5.089, 18.366], [9.738, 4.609, 15.108], [9.07, 4.479, 18.966], [3.249, 2.168, 14.519], [3.486, 5.417, 12.924], [2.065, 2.628, 22.599], [1.748, 3.645, 13.869], [3.817, 2.954, 20.782], [1.558, 1.55, 15.57], [1.753, 6.848, 18.698], [3.779, 4.313, 17.83], [1.112, 8.611, 16.402], [9.066, 0.188, 22.537], [3.818, 8.202, 20.784], [0.316, 0.222, 20.585], [7.2, 8.778, 16.309], [6.855, 0.822, 14.514], [7.316, 5.481, 20.589], [9.094, 9.115, 18.981], [0.688, 3.435, 15.735], [9.067, 2.63, 22.596], [5.565, 5.44, 22.541], [6.501, 0.298, 17.594], [7.317, 1.485, 22.166], [0.396, 8.463, 18.266], [7.316, 8.202, 20.782], [2.066, 0.186, 22.535], [3.816, 1.481, 22.167], [0.881, 1.618, 18.793], [9.922, 6.765, 17.573], [8.066, 6.771, 12.254], [2.115, 4.019, 18.971], [0.045, 6.776, 15.437], [5.952, 6.957, 15.925], [2.344, 8.378, 13.52], [0.383, 0.116, 17.715], [4.437, 3.026, 13.219], [8.13, 8.208, 13.548], [3.968, 0.401, 15.253], [3.958, 9.511, 13.509], [5.569, 8.622, 14.416]]}, "run_times": ["melt and quench of 2 cells with the learned potential PET-MAD, 64 runs (154 atoms): 2,725 to 5,747 s each on 4 vCPUs (AMD EPYC, Intel Xeon).", "r²SCAN relaxation in VASP, 128 runs (154 atoms): 889 to 4,118 s each on 16 vCPUs (AMD EPYC, Intel Xeon).", "HSE06 single point in VASP, 4 runs (154 atoms): 1,072 to 1,148 s each on 16 vCPUs (AMD EPYC, Intel Xeon)."]}